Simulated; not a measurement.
{"formula": "Zr3SiO8", "space_group": "I-42m", "property": "point defect", "of": {"defect": "F on O's site", "site": ["O", "8i", 0.1893, 0.1893, 0.1613]}, "method": {"name": "HSE06 supercell at one k-point, with the atoms held where r²SCAN left them after a search in PBEsol, and corrected for its size", "program": "VASP 6.6.1, with our DFT code for the band gap and the permittivities, and pydefect 0.10.1 for the correction", "known_error": "Twenty donors' levels were 0.13 eV from measured ones on average, but the eight deeper than 0.1 eV were 0.3 off and the worst 1.2."}, "notes": ["Charges from +1 to −1 were calculated, in a supercell of 96 atoms whose images lie 9.9 Å apart. There, at one mean-value k-point, away from Γ, VASP relaxed nine defect structures with PBEsol, and then, with r²SCAN, the best at each charge that the defect held. A relaxation stops, often at its first step in the second functional, once it is predicted to gain under 4 meV more in the first or 8 meV in the second, and that gain is counted. One that runs out of steps may have up to 50 meV left. The size correction (after Kumagai and Oba) uses a static permittivity of 16 to 24 by axis. Of two sites it is on the one that is lowest at a charge of +1, by 0.25 eV in PBEsol. Its other charges were started only there, and on another site its levels may differ.", "Only the nearest neighbours are listed, so longer bonds may be left out.", "The remaining notes are on the crystal's structure and ground state.", "The gap in r²SCAN is typically 20 to 30% too narrow, by our tests."], "caution": "Some of these results are doubtful; see the notes after them.", "structure": {"cell": {"a": 4.966, "c": 10.455}, "sites": [["Zr", "2a", 0, 0, 0], ["Zr", "4d", 0, 0.5, 0.25], ["Si", "2b", 0, 0, 0.5], ["O", "8i", 0.1893, 0.1893, 0.1613], ["O", "8i", 0.201, 0.201, 0.4161]], "relaxed_in": "r²SCAN", "starting_structure": "a calculated one from the Open Quantum Materials Database"}, "values": {"host_band_gap_eV": 5.66, "stable_charges": [1, 0], "further_charges_may_be_stable": true, "transition_levels": [{"charges": "+1/0", "above_valence_band_eV": null, "below_conduction_band_eV": null}]}, "ground_state": {"method": "r²SCAN", "program": "our DFT code", "energy_above_hull_meV_per_atom": 47, "magnetic_order": "none"}, "notes_on_the_results": {"notes": ["VASP then ran HSE06 on two of the defect's structures and on the perfect cell, with the atoms held. Those are the states that were stable in r²SCAN or might become so, and the hybrid hasn't tested any other charge. The valence-band top is the perfect cell's highest level, moved by r²SCAN's step from its k-point to the true top, and the gap of 5.7 eV is HSE06's by our DFT code.", "As the Fermi level rises through the gap, the defect's charge goes from +1 to 0. (+1/0) isn't settled: at a charge of 0, the study in r²SCAN, with self-interaction taken out, traps its electron, and the hybrid binds it less than that study does, and by under 0.6 eV if at all, on a structure from that study. It isn't known whether the defect can turn negative.", "Counting from the valence-band top, the study from r²SCAN's energies, in the same gap, has (+1/0) at 4.80 eV. That study's energy at a charge of 0 isn't plain r²SCAN's, whose self-interaction tends to spread a carrier. The trapped electron's energy is taken from its orbital, as calculated in the same structure without that carrier.", "At a charge of +1, it has 3 Zr at 2.15 to 2.28 Å and 4 O at 2.59 Å, where O had 3 Zr at 2.03 to 2.15 Å and 4 O at 2.61 to 2.67 Å.", "With self-interaction taken out, the study in r²SCAN traps an electron 0.85 eV from the conduction-band bottom, at a charge of 0. Methods can differ by half an eV or more on such a carrier, even on one structure.", "At a charge of −1 the extra electrons spread widely from each of the search's usual starting structures that settled in PBEsol, whose conduction band lies too low. So four distorted starting structures were relaxed again at a k-point where that band lies 0.12 eV higher. None gave a settled structure with those electrons localised in the gap. A DX centre isn't ruled out.", "These further numbers aren't settled. A state at a charge of 0 isn't counted, since a carrier is bound less than in r²SCAN with its self-interaction taken out. If it is counted, then by HSE06's own states, at +1 and 0, (+1/0) lies 0.46 eV below the conduction-band bottom.", "No starting structure put a second electron into the first one's distortion, so a state with two may lie lower than any here, which would deepen its level or add one.", "HSE06 often makes so wide a gap too narrow, by a few tenths of an eV or, in the widest, by over 2 eV, so levels may lie further from one edge or both than is given, and one just inside the true gap may be missed."]}, "run_times": {"this_property": ["Our DFT code, r²SCAN single point (12 atoms, 75 k-points): 5 s on 4 vCPUs (Intel Xeon 6975P-C).", "Our DFT code, HSE06 single point with band energies (12 atoms, 75 k-points, bands at 4 k-points): 84 s on 16 vCPUs (AMD EPYC).", "Our DFT code, r²SCAN single point with band energies (12 atoms, 147 k-points, bands at 4 k-points): 6 s on 4 vCPUs (Intel Xeon 6975P-C).", "Our DFT code, r²SCAN DFPT Γ-point phonons, permittivity and Born charges with their ground state (12 atoms, 75 k-points, further k-points of its own for the field's response): 13 s on 16 vCPUs (AMD EPYC).", "pydefect, finite-size charge corrections, 15 runs: 2 to 6 s each on 4 vCPUs, summing to 47 s.", "Its runs, timed or not, include those on the perfect crystal, and the semilocal search for the defect's structures."]}}